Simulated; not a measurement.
{"formula": "AgIn5Se8", "space_group": "P-42m", "property": "relaxed structure and formation energy", "method": {"name": "r²SCAN+rVV10", "program": "dft", "known_error": "On compounds with a large volume per atom in our tests, it missed measured formation enthalpies by 0.06 eV per atom and volumes by 1.7% on average. Its competing phases and elements may have used any of our builds. Put on one zero, their energies agreed within 0.13 meV per atom in nine of ten, but about one magnetic run in fifty ended in another state."}, "notes": ["A learned potential took the relaxation's first steps, and DFT finished it. No distortion of lower symmetry was looked for, except any that an order of spins or orbitals brings, so the crystal may be unstable against one.", "The hull is built from a list of measured and predicted phases of these elements, in the same method. Most of those were relaxed by a learned potential and then loosely by DFT, which in a few left the potential's cell as it was.", "In our tests the cohesive energies of 22 transition metals missed by 0.4 eV per atom on average, and a compound carries its elements' errors in proportion.", "A label such as In1 counts that element's sites, in the structure's order.", "The formation energy is relative to fcc Ag, fcc In and trigonal Se.", "A real form can lie above another if it is made at high pressure or temperature. DFT can also misrank two forms, as r²SCAN puts rutile above anatase, and hcp Co above bcc.", "r²SCAN+rVV10 puts Cu's and Ag's filled d levels too high, so such a compound's gap is typically 0.6 to 1.1 eV too narrow, and can close."], "caution": "Some of these results are doubtful; see the notes after them.", "structure": {"cell": {"a": 5.799, "c": 11.761}, "sites": [["Ag", "1a", 0, 0, 0], ["In", "1b", 0.5, 0.5, 0.5], ["In", "4m", 0, 0.5, 0.2453], ["Se", "4n", 0.225, 0.225, 0.3883], ["Se", "4n", 0.2754, 0.2754, 0.8836]], "relaxed_in": "r²SCAN+rVV10", "before_relaxation": {"source": "a measured one from the Crystallography Open Database", "space_group": "P-42m", "cell": {"a": 5.793, "c": 11.622}, "sites": [["Ag", "1a", 0, 0, 0], ["In", "1b", 0.5, 0.5, 0.5], ["In", "4m", 0, 0.5, 0.2499], ["Se", "4n", 0.2283, 0.2283, 0.3878], ["Se", "4n", 0.2782, 0.2782, 0.8859]]}}, "values": {"formation_energy_eV_per_atom": -0.624, "energy_above_hull_meV_per_atom": 6, "cohesive_energy_eV_per_atom": 3.34, "band_gap_eV": 0.64, "gap_is_direct": false, "least_direct_gap_eV": 0.74, "density_g_per_cm3": 5.52, "volume_Å3_per_atom": 28.25, "magnetic_order": "none", "dimensions_of_bonding": 3, "is_polar": false, "nearest_neighbours_Å": {"In–Se": 2.56, "Ag–Se": 2.64}, "neighbours": {"Ag": "4 Se at 2.64 Å [AgSe₄ tetrahedron, angles 106 to 118°]", "In1": "4 Se at 2.61 Å [InSe₄ tetrahedron, angles 105 to 120°]", "In2": "4 Se (2 at 2.56 and 2 at 2.66 Å) [InSe₄ tetrahedron, angles 102 to 112°]", "Se1": "3 In (1 at 2.61 and 2 at 2.66 Å)", "Se2": "2 In at 2.56 Å and 1 Ag at 2.64 Å"}, "lowest_mixture_of_other_formulas": [{"formula": "AgIn3Se5", "space_group": "P1", "share_of_atoms": 0.643, "formation_energy_eV_per_atom": -0.6, "structure_is_by_analogy": true}, {"formula": "In2Se3", "space_group": "I4_1/amd", "share_of_atoms": 0.357, "formation_energy_eV_per_atom": -0.674, "structure_is_by_analogy": true}], "energy_above_that_mixture_meV_per_atom": 2}, "measured": ["Measured at an unlisted temperature: a = 5.793 Å and c = 11.622 Å (Benoit et al., Materials Research Bulletin, 1983; COD 1509418). The relaxed volume is 1.4% larger. In the measured cell, the relaxed fractional coordinates put every atom within 0.06 Å of its measured place.", "Measured: band gap 1.1 eV (polycrystal, UV-vis absorption edge).", "Measured: volume 27.86 Å³/atom (diffraction)."], "notes_on_the_results": {"notes": ["With a gap as narrow as this crystal's, r²SCAN+rVV10 can put the wrong valley lowest, as it does in Ge.", "Through its 4 Se, Ag shares corners with 8 In. Through its 4 Se, In1 shares corners with 8 In (In–Se–In 105°). Through its 4 Se, In2 shares corners with 2 Ag and 6 In (In–Se–In 101 to 107°).", "The crystal lies 6 meV per atom above another structure of this formula, one built by analogy with a form of AgIn₅S₈, in space group F-43m. That structure has a formation energy of −0.630 eV per atom and 26.2 Å³ per atom, and is listed with 14 atoms in its primitive cell. On its own mesh of k-points, that structure's gap is zero in r²SCAN+rVV10.", "The relaxed crystal is itself among the listed phases, one from the Materials Project, and the Materials Project or the COD lists a sample in its space group.", "No moments survive from a start with parallel spins.", "The band gap is indirect, from A to Γ. The least direct gap lies at Γ."]}, "run_times": {"relaxation_and_ground_state": ["r²SCAN+rVV10 single point, 3 runs (14 atoms): from 24 s (100 k-points) to 39 s (32 k-points, spin-polarised) on 4 vCPUs, summing to 92 s.", "r²SCAN+rVV10 relaxation (14 atoms, 75 k-points, 6 steps): 17 s on 16 vCPUs (AMD EPYC).", "r²SCAN+rVV10 single point with band energies (14 atoms, 64 k-points, bands at 59 k-points): 15 s on 16 vCPUs (AMD EPYC).", "r²SCAN+rVV10 single point with band energies (14 atoms, 64 k-points, bands at 14 k-points): 27 s on 4 vCPUs (AMD EPYC).", "Together these used 16 vCPU-minutes."]}}